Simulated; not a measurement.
{"formula": "NpSi2", "space_group": "I4_1/amd", "property": "relaxed structure and formation energy", "method": {"name": "r²SCAN", "program": "dft", "known_error": "On compounds of Pa to Cm in our tests, with or without rVV10, it missed over 50 measured formation enthalpies by 0.07 to 0.08 eV per atom and 147 volumes by 2.2% on average. Its competing phases and elements may have used any of our builds."}, "notes": ["A learned potential took the relaxation's first steps, and DFT finished it. No distortion of lower symmetry was looked for, except any that an order of spins or orbitals brings, so the crystal may be unstable against one.", "In our tests the cohesive energies of Th to Cm missed by up to 1 eV per atom.", "The states at the Fermi level are averaged over about 0.1 eV.", "The formation energy is relative to α-Np and diamond Si.", "A partly filled 5f shell has several states in r²SCAN, and a calculation can end in one that is up to 0.1 eV per atom above the lowest, with another gap and another ranking of the magnetic orders. In our tests, r²SCAN's volumes for metals with moments on uranium, plutonium or americium ran from 6% too small to 15% too large.", "The moments on neptunium are the spins alone, without the orbital moment, which opposes the spin and is usually as large or larger. The real moments on neptunium, and their order, may be quite different, and in many such metals they vanish.", "Neptunium has no stable isotope, so this crystal is radioactive.", "DFT can miss strong correlation in the 5f bands of neptunium, so the real states at the Fermi level may be quite different.", "r²SCAN can give a metal moments that are too large, or that the real one lacks, and can choose the wrong order."], "caution": "Some of these results are doubtful; see the notes after them.", "values": {"formation_energy_eV_per_atom": -0.548, "energy_above_hull_meV_per_atom": 0, "cohesive_energy_eV_per_atom": 5.11, "band_gap_eV": 0.0, "states_at_fermi_level_per_eV_per_atom": 0.69, "unenhanced_sommerfeld_coefficient_mJ_per_K2_per_mol_of_atoms": 1.63, "density_g_per_cm3": 8.55, "volume_Å3_per_atom": 18.98, "magnetic_order": "antiferromagnetic", "kind_of_order_is_decided_in_this_method": true, "net_moment_μB_per_formula_unit": 0.0, "formation_energy_with_spin_orbit_eV_per_atom": -0.518, "band_gap_with_spin_orbit_eV": 0.0, "states_at_fermi_level_with_spin_orbit_per_eV_per_atom": 0.76, "dimensions_of_bonding": 3, "is_polar": false, "nearest_neighbours_Å": {"Si–Si": 2.33, "Np–Si": 3.07}, "neighbours": {"Np": "12 Si (8 at 3.07 and 4 at 3.10 Å)", "Si": "3 Si (2 at 2.33 and 1 at 2.36 Å) and 6 Np (4 at 3.07 and 2 at 3.10 Å)"}, "lowest_mixture_of_other_formulas": [{"formula": "NpSi", "space_group": "Pnma", "share_of_atoms": 0.667, "formation_energy_eV_per_atom": -0.624}, {"formula": "Si", "share_of_atoms": 0.333}], "energy_above_that_mixture_meV_per_atom": -132}, "measured": ["Measured: density 9.03 g/cm³ (tetragonal, C_c (ThSi2 type), calculated from lattice constants, X-ray).", "Measured: density 9.03 g/cm³ (ThSi2 type, X-ray)."], "structure": {"origin_choice": 2, "cell": {"a": 4.01, "c": 14.166}, "sites": [["Np", "4a", 0, 0.75, 0.125], ["Si", "8e", 0, 0.25, 0.2919]], "relaxed_in": "r²SCAN", "before_relaxation": {"source": "a calculated one from the Materials Project", "space_group": "I4_1/amd", "origin_choice": 2, "cell": {"a": 3.955, "c": 14.258}, "sites": [["Np", "4a", 0, 0.75, 0.125], ["Si", "8e", 0, 0.25, 0.2928]]}}, "notes_on_the_results": {"notes": ["The values with spin–orbit coupling rest on a further run, with no atom moved and the spins started along c. All the others leave it out. With Pa to Cm we haven't tested the coupling's effect on the formation energy, which can differ much between functionals. The coupling's change in the states at the Fermi level is only rough, above all near a band's edge, since its tetrahedra aren't corrected for the bands' curvature.", "The hull is built from a list of measured and predicted phases of these elements, in the same method. Most of those were relaxed by a learned potential and then loosely by DFT, which in a few left the potential's cell as it was. Where a further search of such a phase's structure and magnetic order ended lower and lowers the hull, that result counts.", "Another structure of this formula, one built by analogy with a form of PuSi₂, in space group P6/mmm, lies 19 meV per atom above the crystal.", "The relaxed crystal is itself among the listed phases, one from the Materials Project, and the Materials Project or the COD lists a sample in its space group.", "In its magnetic order, a distortion strains the crystal by up to 0.4% and shifts atoms by up to 0.06 Å, which is averaged out in the structure that is given."]}, "run_times": {"relaxation_and_ground_state": ["r²SCAN single point, 6 runs (6 atoms, spin-polarised): from 12 s (392 k-points, light settings) to 42 s (800 k-points) on 4 vCPUs (AMD EPYC), summing to 2.5 min.", "r²SCAN single point, 8 runs (12 atoms, spin-polarised): from 16 s to 85 s (both of those: 200 k-points, light settings) on 16 vCPUs (AMD EPYC), summing to 5.6 min.", "r²SCAN relaxation, 5 runs (spin-polarised): from 26 s (6 atoms, 400 k-points, 5 steps) to 3.0 min (12 atoms, 160 k-points, 10 steps) on 16 vCPUs (AMD EPYC), summing to 9.4 min.", "r²SCAN single point with band energies (12 atoms, 420 k-points, bands at 302 k-points, spin-polarised): 1.8 min on 16 vCPUs (AMD EPYC).", "r²SCAN single point with density of states (12 atoms, 80 k-points, 640-point k-mesh for the density of states, spin-polarised): 39 s on 16 vCPUs (AMD EPYC).", "r²SCAN+SOC single point with density of states (12 atoms, 80 k-points, 640-point k-mesh for the density of states): 4.1 min on 16 vCPUs (AMD EPYC).", "Together these used 5.9 vCPU-hours."]}}